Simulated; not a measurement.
{"molecule": "BCl(OMe)", "what": "The cross section and rate for the ionisation of chloro(methoxo)boron by electrons, with its polarisability, in the gas", "formula": "CH3BClO", "ligands": {"OMe": "methoxo"}, "about": "Each species is calculated as one molecule in vacuum, in its lowest form found. Molecules are chosen to fill series, and some have never been made.", "series": ["The ions of MCl(OMe), in the gas", "The ions of B(OMe)X, in the gas", "The ions of BClX, in the gas", "The ions of BClₙ(OMe), in the gas", "The ions of BCl₂₋ₙ(OMe)ₙ, in the gas"], "method": {"structure": "The lowest form found of the neutral, a doublet, from starts that the learned potential OrbMol-v2 proposed. It was relaxed in ωB97X-D3(BJ), in PySCF.", "cross_section": "The binary-encounter-Bethe (BEB) model of Kim and Rudd (Phys. Rev. A 50, 3954), a formula with no fitted constant, on the binding and kinetic energies of Hartree–Fock orbitals from PySCF 2.15.1. Those are in def2-TZVP. The level with the largest share (97%) of the orbital that ωB97X-D3(BJ)'s ion lacks is moved to ωB97M-V's vertical ionisation energy, as is any that lies above that, and the others keep Hartree–Fock's energies, which are often too deep. The rates depend strongly on those levels, so they're rougher than the peak. It's the total over all the ions that a collision gives, but leaves out excitation followed by autoionisation. Orbitals of like energies are listed together. Atoms beyond Ne have that basis uncontracted, and SBKJC core potentials, after Huo and Kim (Chem. Phys. Lett. 319, 576). Ionisation from those cores is left out.", "on_G₀W₀'s_levels": "The same sum, on ωB97X-D3(BJ)'s orbitals in that basis, with their binding energies from PySCF's G₀W₀ (density-fitted, by analytic continuation), and with no level moved. Each estimates a band of the photoelectron spectrum, without spin–orbit coupling, though beyond about 20 eV a real band often breaks up into satellites. Levels that DFT puts deeper than 40 eV only keep DFT's energies, and are marked so. A level's make-up is Löwdin's, in the free atoms' orbitals. Each spin has levels of its own, which only roughly stand for the ion's multiplets.", "dipole_and_polarisability": "ωB97M-V without its VV10 term, in PySCF, with all electrons in x2c-TZVPPall and diffuse functions. The polarisability is the electronic part alone, from the dipole in small static fields."}, "checks_against_measurements": ["On 13 measured peak cross sections of main-group molecules (etchants, CO2 and halides of Si, Ga, Ge and Sn), BEB on Hartree–Fock's levels is off by a mean of 1.54 Å² (20.6%), and it misses the limits that were set beforehand (20% in values, 50% in their differences, and 85% of those with the right sign). Its mean signed error is -9.8%, and its largest is 3.71 Å². Its differences between related molecules are 38% off, and 10 of the 11 that are clearly not zero have the right sign. On those 13, BEB on G₀W₀'s levels is off by 22.7%, and misses the limits too. On 7 more (alcohols, oxides of nitrogen and C2H2), which are too few to judge, the two are off by 12.5% and 20.6%, or 16.1% and 19.5% with a rough value for SiMe4.", "The rates, and the cross sections away from the peak, aren't checked.", "On 240 measured photoelectron bands up to 20 eV, of 50 small closed-shell molecules with no metal (matched in order), G₀W₀ is off by a mean of 0.24 eV (1.6%) and at most 1.0 eV, which passes the limit of 3% that was set beforehand. On 58 measured first bands of closed shells, many with heavy atoms, G₀W₀ is off by a mean of 0.15 eV (1.3%) and at most 0.5 eV, which passes the limit of 3% that was set beforehand. Radicals' aren't checked.", "On 16 measured polarisabilities (of hydrides, halides, three metallocenes and OsO4), ωB97M-V is off by a mean of 0.31 Å³ (3.6%), which passes the limit of 6% that was set beforehand, as do its trends. It had no case like this one, so this counts as unchecked."], "vertical_ionisation_energy_eV": {"ωB97M-V": 8.21, "PBE0-D3(BJ)": 8.44, "r²SCAN-D4": 8.46, "B2GP-PLYP-D3(BJ)": 8.31, "CCSD(T)": 8.3}, "Hartree–Fock_orbitals_[binding_eV,kinetic_eV,electrons]": [[9.5, 30.5, 1, "moved to the ionisation energy"], [12.6, 25.1, 1], [12.6, 32.2, 2], [13.0, 27.9, 1], [14.1, 38.1, 2], [14.3, 46.7, 1], [14.7, 40.8, 1], [15.6, 30.2, 1], [16.5, 30.3, 1], [17.9, 38.3, 4], [19.8, 48.2, 1], [20.2, 48.0, 1], [26.3, 42.5, 2], [30.1, 16.2, 2], [38.2, 71.2, 2], [209.1, 296.8, 2], [307.5, 436.0, 2], [560.4, 794.3, 2]], "BEB_cross_section_Å²": {"10 eV": 0.199, "12 eV": 0.411, "15 eV": 1.1, "20 eV": 2.88, "30 eV": 5.73, "50 eV": 8.24, "70 eV": 8.86, "100 eV": 8.72, "200 eV": 7.01, "500 eV": 4.15, "1000 eV": 2.52}, "its_peak": {"eV": 78, "Å²": 8.9}, "BEB_rate_coefficient_for_Maxwellian_electrons_m³_per_s": {"kT = 2 eV": {"value": 2.6e-16, "with_the_methods'_highest_and_lowest_ionisation_energies": [2.3e-16, 2.6e-16]}, "kT = 3 eV": {"value": 1.8e-15, "with_the_methods'_highest_and_lowest_ionisation_energies": [1.6e-15, 1.8e-15]}, "kT = 5 eV": {"value": 1.1e-14, "with_the_methods'_highest_and_lowest_ionisation_energies": [1.1e-14, 1.1e-14]}, "kT = 10 eV": {"value": 5.8e-14, "with_the_methods'_highest_and_lowest_ionisation_energies": [5.7e-14, 5.8e-14]}}, "on_G₀W₀'s_levels": {"G₀W₀_levels_[binding_eV,kinetic_eV,electrons,make-up]": [[8.6, 31.1, 1, "34% B 2p, 31% B 2s"], [11.9, 38.3, 2, "58% Cl 3p, 30% O 2p"], [12.1, 27.6, 1, "87% Cl 3p"], [12.4, 29.7, 1, "81% Cl 3p"], [13.3, 34.4, 2, "33% Cl 3p, 25% O 2p"], [13.3, 48.1, 1, "45% O 2p, 21% H 1s"], [13.7, 43.7, 1, "34% O 2p, 25% C 2p"], [14.9, 31.2, 1, "64% Cl 3p"], [15.4, 31.4, 1, "59% Cl 3p"], [16.6, 36.0, 3, "39% C 2p, 31% O 2p"], [16.7, 38.3, 1, "35% O 2p, 32% C 2p"], [18.4, 47.7, 2, "42% O 2p, 24% C 2p"], [23.7, 44.5, 2, "38% C 2s, 28% H 1s"], [25.7, 16.5, 2, "75% Cl 3s"], [32.7, 71.7, 2, "64% O 2s"], [188.5, 296.3, 2, "99% B 1s", "DFT's"], [281.4, 435.6, 2, "99% C 1s", "DFT's"], [524.2, 793.8, 2, "100% O 1s", "DFT's"]], "BEB_cross_section_Å²": {"10 eV": 0.142, "12 eV": 0.341, "15 eV": 1.25, "20 eV": 3.31, "30 eV": 6.43, "50 eV": 9.11, "70 eV": 9.72, "100 eV": 9.51, "200 eV": 7.59, "500 eV": 4.47, "1000 eV": 2.72}, "its_peak": {"eV": 76, "Å²": 9.74}, "BEB_rate_coefficient_for_Maxwellian_electrons_m³_per_s": {"kT = 2 eV": 2.4e-16, "kT = 3 eV": 1.9e-15, "kT = 5 eV": 1.2e-14, "kT = 10 eV": 6.5e-14}, "agreement": "Its first level, at 8.56 eV, is 4% above ωB97M-V's vertical ionisation energy. Its peak is 9% above that on Hartree–Fock's levels, and its rate at kT = 3 eV is 5% above theirs."}, "in_ωB97M-V": {"dipole_moment_D": 2.57, "mean_polarisability_Å³": 7.49}, "atoms_in_ωB97X-D3(BJ)_Å": "B 0.000 0.000 0.000; Cl -1.322 0.347 -1.095; C 0.900 -0.981 2.027; O -0.169 -0.691 1.121; H 0.991 -2.065 2.108; H 1.839 -0.552 1.674; H 0.642 -0.564 3.001", "run_times": ["ωB97X-D3(BJ) relaxations of a neutral species, with its vibrations, and its single points in four functionals and with spin–orbit coupling, and its ions at that structure, its Hartree–Fock orbitals and its dipole in small fields, in PySCF (7 atoms): 239 s on 4 vCPUs (AMD EPYC).", "ωB97X-D3(BJ) single points of a neutral and its cation, with the neutral's Hartree–Fock orbitals and G0W0 levels, in PySCF (7 atoms): 40 s on 4 vCPUs (Intel Xeon)."]}